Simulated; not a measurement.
{"film": "amorphous Ga–Zn oxide (Ga:Zn = 2:1)", "defect": "an oxygen vacancy", "method": "Plane-wave PAW DFT in VASP 6.6.1, with the potentials In_d, Ga_d_GW, Zn, O and H, at 450 eV, in a periodic amorphous cell of about 72 metal atoms, made self-consistent at the one k-point (¼, ¼, ¼). Each run begins with a rough one in PBEsol, which in a charged cell gives a BRMIX warning, as it starts from neutral atoms. Every run is a single point at a structure that r²SCAN relaxed in our DFT code, in a cell that a learned potential had quenched. A defect's structure is a minimum from a search about one site. It needn't be the lowest there, nor its charge the stable one. The cell has one defect for about 100 O, and a uniform background cancels any charge. Its O are matched to the perfect film's by the least movement, which also names any vacant site, and a distance from the defect is from the nearest of that site and its H. r²SCAN and LAK are meta-GGAs, and HSE06 is a screened hybrid. A quadrupole coupling, as NMR sees it, is C_Q = eQV_zz/h, where V_zz is the largest principal value in size of the electric field gradient at the nucleus, with the atoms at rest and no spin. η is that tensor's asymmetry, from 0 to 1, and near 1 the sign of C_Q means little. Q is 2.85783 for ²H, −25.58 for ¹⁷O, 772 for ¹¹⁵In, 107 for ⁷¹Ga and 122 for ⁶⁷Zn, in mb (Pyykkö, Mol. Phys. 116, 1328, 2018), the last good to 8%. The cores are frozen, so their polarisation is left out. The atoms described are any H, any hydroxyl's O, the nearest metal to any H on metal and, where electrons are trapped, the nearby metal or pair of metals whose spheres gain most s electrons in r²SCAN. Beside an H, those must also match the metals that hold the electrons in our DFT code. If that leaves no O or no metal, the most changed one is added, which is that within 4 Å whose 1s level the defect moves most, up or down. In, Ga and Zn count as bonded to O within 2.65, 2.35 and 2.5 Å, and to H within 2.45, 2.2 and 2.25, and H to O within 1.3.", "film's_making": "The film is modelled by 8 cubic, periodic and stoichiometric cells of 168 atoms, with no surface and no hydrogen of their own. A learned potential cooled each from a melt, at 10 K/ps from 1,900 to 700 K, at no pressure. r²SCAN relaxed the cells to zero pressure, though a cube keeps a shear stress of about 1 GPa, and aged them: it put a vacancy (neutral, and +2) or a proton at each O, or a hydride beside each metal atom, relaxed, undid that and relaxed again, and kept any form that was over 0.04 eV lower with no O–O or metal–metal bond. A wider search can still find lower ones. A sputtered or ALD film isn't made so, and its structure may differ.", "known_errors": "Against PySCF's r²SCAN with all electrons in 11 small molecules, the gradients at In, Ga and Zn were on average 10 to 12% too small with the usual potentials, and 2 to 4% with semicore ones, which free the next s and p shells. With either they were about 4% too small at O, and 3% too large at H. In four cells of amorphous InGaZnO₄, semicore potentials raised In's by 10%, Ga's by 9% and Zn's by 4%. No value here is corrected for that. In five defects' cells with the usual potentials, a cutoff of 600 eV or four k-points moved an element's in r²SCAN by under 1% on average. No larger cell was tried, and no second code has repeated a film.", "lab_check": "Against seven measured couplings of Zn, Ga and O in crystalline oxides and hydroxides, r²SCAN's median miss was 20%, which misses our bar of 15%, LAK's 20% and HSE06's 18%. r²SCAN's were 20 to 26% too small at three Ga, 43% at the one Zn, and up to 17% too large at three O. With semicore potentials, which we tried afterwards, its median miss was 18%. We found none at In or H, or in a film.", "series": "Quadrupole couplings: oxygen vacancies in amorphous Ga–Zn oxide (Ga:Zn = 2:1)", "cell": {"name": "cell 7, site 112, from a later search", "atoms_with_no_defect": "Ga48 Zn24 O96", "side_Å": 12.9, "film's_density_g/cm³": 5.08}, "charge": "+2", "metals_about_the_vacant_site_in_the_perfect_film": "Ga3", "atoms_within_4_Å_of_the_defect_or_described_below,_by_their_numbers_in_this_cell,_xyz_in_Å": "the vacant site: 0.00 0.00 0.00; Ga 41: -1.22 -0.76 -1.74; O 122: 0.56 -0.61 -2.12; Ga 42: 2.07 -0.36 -1.11; O 91: -1.84 -1.83 -0.34; Ga 34: -1.80 -1.31 1.47; O 119: 2.41 1.25 -0.33; O 90: 1.62 0.27 2.23; O 87: -2.31 0.65 -1.47; O 154: 2.20 -1.84 -0.05; Zn 56: 1.57 -1.57 1.83; O 82: -1.92 0.44 2.18; O 98: -0.33 -2.20 1.94; Ga 9: 2.05 1.84 1.40; O 161: -1.22 3.20 0.54; Ga 36: -1.98 2.37 1.92; O 83: 0.78 2.85 2.45", "about_this_form": ["The film doesn't go back once this defect is undone, so its changes include a lasting rearrangement."], "nuclei": [{"nucleus": "¹⁷O of atom 122", "is": "the most changed O within 4 Å", "neighbours_(and_how_many_O_each_metal_has)": "Ga at 1.82 Å (4 O), Ga at 1.83 Å (4 O), Zn at 2.02 Å (4 O)", "from_the_defect_Å": 2.28, "in_the_perfect_film": "Ga at 1.83 Å (5 O), Ga at 1.88 Å (5 O), Zn at 1.91 Å (4 O)", "moved_from_there_Å": 0.28, "in_the_perfect_film_in_r²SCAN": {"C_Q_MHz": 3.98, "η": 0.62}, "C_Q_MHz": {"r²SCAN": 5.53, "LAK": 5.15, "HSE06": 5.69}, "η": {"r²SCAN": 0.74, "LAK": 0.74, "HSE06": 0.76}}, {"nucleus": "⁷¹Ga of atom 36", "is": "the most changed metal within 4 Å", "neighbours": "O at 1.78, 1.87, 1.94 and 1.95 Å; nearest metal Ga at 2.84 Å", "from_the_defect_Å": 3.63, "in_the_perfect_film": "O at 1.81, 1.82, 1.90 and 1.92 Å; nearest metal Zn at 2.82 Å", "moved_from_there_Å": 1.88, "in_the_perfect_film_in_r²SCAN": {"C_Q_MHz": -23.2, "η": 0.28}, "C_Q_MHz": {"r²SCAN": -29.1, "LAK": -29.2, "HSE06": -30.4}, "η": {"r²SCAN": 0.73, "LAK": 0.73, "HSE06": 0.71}}], "other_atoms_within_4_Å": {"columns": "the atom (and its neighbours), its distance from the defect in Å, C_Q in MHz in the perfect film in r²SCAN, the same here in r²SCAN, LAK and HSE06, and η here in r²SCAN", "rows": ["Ga 41 (4 O, was 5 O) 2.25 -17.4 -20.9 -20.8 -21.8 0.25", "Ga 42 (4 O, was 5 O) 2.37 25.1 13.5 13.5 13.9 0.89", "O 91 (Ga3) 2.62 5.75 6.45 6.06 6.65 0.14", "Ga 34 (4 O) 2.67 -18.1 -20.6 -20.5 -21.4 0.56", "O 119 (Ga3) 2.74 5.09 5.70 5.36 5.85 0.82", "O 90 (GaZn2) 2.77 3.14 4.68 4.22 4.87 0.06", "O 87 (Ga2Zn) 2.81 3.03 -3.37 -3.20 3.49 1.00", "O 154 (Ga2Zn2) 2.87 2.58 2.74 2.55 2.88 0.05", "Zn 56 (4 O) 2.88 24.8 15.8 16.0 16.3 0.74", "O 82 (Ga3Zn) 2.93 3.44 4.47 4.24 4.61 0.36", "O 98 (Ga2Zn) 2.95 5.80 5.46 5.03 5.64 0.59", "Ga 9 (4 O) 3.09 8.0 14.9 15.0 15.4 0.28", "O 161 (Ga2Zn) 3.46 -4.40 -6.52 -6.14 -6.75 0.68", "O 83 (Ga2Zn) 3.84 2.68 -4.85 -4.69 -4.98 0.89"]}, "run_times": ["r²SCAN ground state, with core levels and field gradients, in VASP, 2 runs (167 to 168 atoms): 534 to 568 s each on 16 vCPUs (AMD EPYC).", "LAK ground state, with core levels and field gradients, in VASP (167 atoms): 401 s on 16 vCPUs (AMD EPYC).", "HSE06 ground state, with core levels and field gradients, in VASP (167 atoms): 4,365 s on 16 vCPUs (AMD EPYC)."]}